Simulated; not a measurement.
{"formula": "Fe6GaSi", "space_group": "P4/mmm", "property": "shifts of the vibrations at Γ with pressure", "method": {"name": "harmonic modes at Γ, from force constants by displacements in r²SCAN, in cells with 2% less and more volume, with the shape and atoms relaxed, in the same magnetic order", "program": "The DFT code, with our own scripts for the modes and their slopes", "known_error": "In our only test on a metal, Sb, the slope was nearly twice the measured one, while in 14 insulators without moments, half of 62 measured slopes, all under 10 cm⁻¹ per GPa, were met within 0.4."}, "notes": ["A Grüneisen parameter is −d ln ν/d ln V, and a slope is that times the frequency over the bulk modulus, both at zero pressure and 0 K.", "In our tests, two codes' Grüneisen parameters differed by up to 0.15 for lines above 170 cm⁻¹, and mostly by up to 0.4 for those from 90 to 150, and none under 90 was compared. For a line near 90 cm⁻¹ that pressure softens fast, they were −5.9 and −4.4.", "In our tests on 20 non-magnetic metals in r²SCAN, 1.5 times the k-points along each axis changed the highest line's Grüneisen parameter by 3% or less in 18, and by 10 and 14% in the other two.", "The k-points can move a metal's low modes far: in our tests a denser mesh raised one by half in one metal, and made a large imaginary one real in another.", "The remaining notes are on the crystal's structure and ground state.", "r²SCAN puts the magnetic metals Cr, Fe and Co too low in energy beside many of their compounds, so one that has been made can seem unstable, most of all where that element is among its competing phases.", "r²SCAN can give a metal moments that are too large, or that the real one lacks, and can choose the wrong order."], "caution": "Some of these results are doubtful; see the notes after them.", "values": {"highest_mode_slope_cm-1_per_GPa": 3.4, "highest_mode_gruneisen_parameter": 1.68, "least_gruneisen_parameter_of_modes_from_50_cm-1": 1.39, "modes": [{"frequency_cm-1": 167, "symmetry": "Eg", "allowed_in": "Raman", "gruneisen_parameter": 1.6, "slope_cm-1_per_GPa": 1.5, "kinetic_energy_and_motion": "Fe 100%"}, {"frequency_cm-1": 170, "symmetry": "Eu", "allowed_in": "infrared", "gruneisen_parameter": 1.6, "slope_cm-1_per_GPa": 1.6, "kinetic_energy_and_motion": "Ga 51%, Fe 43%"}, {"frequency_cm-1": 197, "symmetry": "A2u", "allowed_in": "infrared", "gruneisen_parameter": 1.92, "slope_cm-1_per_GPa": 2.2, "kinetic_energy_and_motion": "Fe 82%, Ga 17%"}, {"frequency_cm-1": 207, "symmetry": "A2u", "allowed_in": "infrared", "gruneisen_parameter": 1.7, "slope_cm-1_per_GPa": 2.0, "kinetic_energy_and_motion": "Ga 57%, Fe 42%"}, {"frequency_cm-1": 212, "symmetry": "B1g", "allowed_in": "Raman", "gruneisen_parameter": 2.08, "slope_cm-1_per_GPa": 2.6, "kinetic_energy_and_motion": "Fe 100%"}, {"frequency_cm-1": 233, "symmetry": "A1g", "allowed_in": "Raman", "gruneisen_parameter": 1.98, "slope_cm-1_per_GPa": 2.7, "kinetic_energy_and_motion": "Fe 100%"}, {"frequency_cm-1": 238, "symmetry": "Eu", "allowed_in": "infrared", "gruneisen_parameter": 1.71, "slope_cm-1_per_GPa": 2.4, "kinetic_energy_and_motion": "Fe 97%"}, {"frequency_cm-1": 240, "symmetry": "B2u", "allowed_in": "neither Raman nor infrared", "gruneisen_parameter": 1.76, "slope_cm-1_per_GPa": 2.5, "kinetic_energy_and_motion": "Fe 100%"}, {"frequency_cm-1": 243, "symmetry": "Eu", "allowed_in": "infrared", "gruneisen_parameter": 1.49, "slope_cm-1_per_GPa": 2.1, "kinetic_energy_and_motion": "Fe 66%, Si 24%"}, {"frequency_cm-1": 267, "symmetry": "Eg", "allowed_in": "Raman", "gruneisen_parameter": 1.78, "slope_cm-1_per_GPa": 2.8, "kinetic_energy_and_motion": "Fe 100%"}, {"frequency_cm-1": 277, "symmetry": "A2u", "allowed_in": "infrared", "gruneisen_parameter": 1.39, "slope_cm-1_per_GPa": 2.2, "kinetic_energy_and_motion": "Fe 49%, Si 44%; stretches Fe–Si"}, {"frequency_cm-1": 289, "symmetry": "Eu", "allowed_in": "infrared", "gruneisen_parameter": 1.77, "slope_cm-1_per_GPa": 3.0, "kinetic_energy_and_motion": "Fe 63%, Ga 19%, Si 19%"}, {"frequency_cm-1": 342, "symmetry": "Eu", "allowed_in": "infrared", "gruneisen_parameter": 1.76, "slope_cm-1_per_GPa": 3.5, "kinetic_energy_and_motion": "Fe 54%, Si 44%; stretches Fe–Si"}, {"frequency_cm-1": 343, "symmetry": "A2u", "allowed_in": "infrared", "gruneisen_parameter": 1.68, "slope_cm-1_per_GPa": 3.4, "kinetic_energy_and_motion": "Fe 50%, Si 48%; stretches Fe–Si"}], "bulk_modulus_GPa": 172, "percent_change_of_axes_for_1_percent_of_volume": {"a": 0.34, "c": 0.32}}, "structure": {"cell": {"a": 3.613, "c": 7.225}, "sites": [["Fe", "1a", 0, 0, 0], ["Fe", "1b", 0, 0, 0.5], ["Fe", "4i", 0, 0.5, 0.2554], ["Ga", "1c", 0.5, 0.5, 0], ["Si", "1d", 0.5, 0.5, 0.5]], "relaxed_in": "r²SCAN", "starting_structure": "a guess, made by putting other elements into another crystal's structure, and relaxing or resizing it with learned potentials"}, "ground_state": {"method": "r²SCAN", "program": "dft", "energy_above_hull_meV_per_atom": 2, "magnetic_order": "ferromagnetic"}, "notes_on_the_results": {"notes": ["If it's really a metal, free electrons largely hide the infrared lines.", "A separate calculation of its harmonic spectrum, by frozen waves, found no imaginary mode at its own wavevectors.", "The remaining notes are on the crystal's structure and ground state.", "Learned potentials relaxed some other structures of this formula and put them higher, and DFT didn't calculate them, so one may still be lower."]}, "run_times": {"this_property": ["r²SCAN relaxation in a fixed cell, 7 runs (8 atoms, 968 k-points, spin-polarised): from 11 s (1 step) to 17 s (2 steps) on 16 vCPUs (AMD EPYC), summing to 1.7 min.", "r²SCAN finite-difference Γ-point phonons with their ground state, 3 runs (8 atoms, 968 k-points, spin-polarised): 6.0 to 12 min each on 16 vCPUs (Intel Xeon), summing to 24 min.", "Together these used 7.0 vCPU-hours."]}}